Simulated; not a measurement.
{"formula": "KScGeCl6", "space_group": "P-31c", "property": "effective masses", "method": {"name": "r²SCAN+rVV10 without spin–orbit coupling or phonons, as the bare bands' conductivity masses, averaged over each edge's carriers at 300 K", "program": "The DFT code and BoltzTraP2 26.3.1"}, "notes": ["A carrier's mass is the harmonic mean over directions.", "The distance to the next band is the least at one k-point, among the states within 0.1 eV of the edge.", "A density-of-states mass gives the effective density of states at 300 K, and can lie under the conductivity mass where a band isn't parabolic.", "Values are capped at 50 mₑ. A heavier mass is only rough, and the interpolation's noise can make it far too light.", "Coordinates of k are in the reciprocal axes of the conventional cell.", "The remaining notes are on the crystal's structure and ground state.", "The gap of a halide in r²SCAN+rVV10 is typically 25 to 35% too narrow, by our tests."], "caution": "Some of these results are doubtful; see the notes after them.", "structure": {"cell": {"a": 6.713, "c": 13.045}, "sites": [["K", "2b", 0, 0, 0], ["Sc", "2c", "1/3", "2/3", 0.25], ["Ge", "2d", "2/3", "1/3", 0.25], ["Cl", "12i", 0.0177, 0.3786, 0.1392]], "relaxed_in": "r²SCAN+rVV10", "starting_structure": "a calculated one from the Alexandria database"}, "values": {"electron_mass_mₑ": "over 50", "electron_masses_by_direction_mₑ": {"in the ab plane": "over 50", "along c": "over 50"}, "electron_density_of_states_mass_mₑ": 36, "effective_density_of_conduction_states_at_300_K_per_cm3": 5.4e+21, "conduction_bottom_at": "near k = (0.45, −0.21, 0.05)", "distance_to_the_next_conduction_band_eV": 0.0, "hole_mass_mₑ": 17, "hole_masses_by_direction_mₑ": {"in the ab plane": 14, "along c": 26}, "hole_density_of_states_mass_mₑ": 22, "effective_density_of_valence_states_at_300_K_per_cm3": 2.6e+21, "valence_top_at": "near k = (0.45, −0.21, 0.05)", "distance_to_the_next_valence_band_eV": 0.0}, "ground_state": {"method": "r²SCAN+rVV10", "program": "dft", "energy_above_hull_meV_per_atom": 28, "magnetic_order": "none"}, "notes_on_the_results": {"notes": ["Electrons, whose edge lies at a point near k = (0.45, −0.21, 0.05): 65 mₑ in the ab plane and 100 along c, with a harmonic mean of 74. Their density-of-states mass, with all bands and valleys, is 36.0 mₑ. At the edge's own wavevector, the next band lies 0.01 eV higher. Among the states within 0.1 eV of the edge, that vertical distance falls to zero.", "A check of the slopes at some points suggests that the interpolation makes the electrons about 10% too heavy."], "on_the_method": {"known_error": "We have no test on bands as narrow as its electrons' and holes', whose masses depend strongly on the functional, and whose real carriers often hop as small polarons."}}, "run_times": {"this_property": ["r²SCAN+rVV10 single point with band energies, 4 runs (18 atoms, 32 k-points): from 11 s (bands at 24 k-points) to 59 s (bands at 320 k-points) on 16 vCPUs (Intel Xeon), summing to 2.5 min.", "r²SCAN+rVV10 single point with band energies (18 atoms, 32 k-points, bands at 2 k-points): 12 s on 4 vCPUs (Intel Xeon).", "BoltzTraP2, band interpolation and Boltzmann transport (18 atoms, 8 bands, 71 irreducible k-points): 4 s on 4 vCPUs (AMD EPYC).", "Together these used 40 vCPU-minutes."]}}